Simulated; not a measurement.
{"formula": "ZnSnF6", "space_group": "R-3", "property": "point defect", "of": {"defect": "F vacancy"}, "method": {"name": "r²SCAN supercell at one k-point, searched from several starting structures in PBEsol, corrected for its size, and set against HSE06's band edges", "program": "VASP 6.6.1, with our DFT code for the band edges and the permittivity, and pydefect 0.10.1 for the correction", "known_error": "Seven anion vacancies' levels were 0.6 eV from measured ones on average; formation energies were 0.5 eV off for Schottky and Frenkel pairs, nearly all in halides, and a like calculation of neutral oxygen vacancies was 0.8 eV off."}, "notes": ["Charges from +1 to −1 were calculated, in a supercell of 64 atoms whose images lie 10.3 Å apart. There, at one mean-value k-point, away from Γ, VASP relaxed seven defect structures with PBEsol, and then, with r²SCAN, the best at each charge that the defect held. A relaxation stops, often at its first step in the second functional, once it is predicted to gain under 4 meV more in the first or 8 meV in the second, and that gain is counted. One that runs out of steps may have up to 50 meV left. The size correction (after Kumagai and Oba) uses a static permittivity of 5.7 to 6.4 by axis.", "The remaining notes are on the crystal's structure and ground state.", "The gap of a halide in r²SCAN is typically 25 to 35% too narrow, by our tests."], "caution": "Some of these results are doubtful; see the notes after them.", "values": {"host_band_gap_eV": 6.36, "stable_charges": [1, 0, -1], "transition_levels": [{"charges": "+1/0", "above_valence_band_eV": 4.61, "below_conduction_band_eV": 1.75}, {"charges": "0/-1", "above_valence_band_eV": 4.91, "below_conduction_band_eV": 1.45}], "formation_energy_with_fermi_level_at_valence_band_top_eV": {"+1": -2.99, "0": 1.62, "-1": 6.53}, "formation_energy_with_fermi_level_in_mid_gap_eV": 0.19, "growth_for_these_energies": {"favours_the_defect": "most", "chemical_potentials_from_elements_at_0_K_eV": {"F": -3.23}, "in_equilibrium_with": ["solid ZnF₂ from the Materials Project", "solid Sn₃F₈ from the Materials Project"]}, "opposite_growth": {"chemical_potentials_from_elements_at_0_K_eV": {"F": -1.09}, "in_equilibrium_with": ["F₂ gas at 1000 K and 1 bar"], "adds_to_formation_energy_eV": 2.14}, "unpaired_electrons": {"+1": 0, "0": 1, "-1": 0}, "capture_of_a_carrier": {"charge_before": 0, "captures": "hole", "zero_phonon_line_eV": 4.61, "relaxation_energy_eV": 2.08, "mean_phonon_energy_meV": 40, "huang_rhys_factor": 51.7, "classical_barrier_to_nonradiative_capture_eV": 0.77, "emission_peak_if_radiative_eV": 2.53, "emission_width_at_300_K_eV": 0.84}}, "structure": {"cell": {"a": 5.137, "c": 13.936}, "sites": [["Zn", "3a", 0, 0, 0], ["Sn", "3b", 0, 0, 0.5], ["F", "18f", 0.0037, 0.373, 0.2488]], "relaxed_in": "r²SCAN", "starting_structure": "a calculated one from the Materials Project"}, "ground_state": {"method": "r²SCAN", "program": "our DFT code", "energy_above_hull_meV_per_atom": 0, "magnetic_order": "none"}, "notes_on_the_results": {"notes": ["Aligned by the mean electrostatic potential, HSE06's valence-band top lies 1.34 eV below r²SCAN's, and its conduction-band bottom 0.41 eV above r²SCAN's, whose gap is 4.61 eV with the supercell's settings. These values leave out spin–orbit coupling, which hardly changes the ground state's gap. Unless it is said below, a deep level stays put while those edges move, so its depth changes by that edge's shift.", "At a charge of +1, its nearest Sn (at first 1.97 Å away) moves about 0.3 Å outwards, and its nearest Zn (at first 2.02 Å away) moves about 0.25 Å outwards. At a charge of 0, with one unpaired electron and 53% of the atoms' spin on one Sn, its nearest Sn (at first 1.97 Å away) moves about 0.15 Å inwards, and its nearest Zn (at first 2.02 Å away) moves about 0.25 Å outwards. At a charge of −1, its nearest Sn (at first 1.97 Å away) moves about 0.4 Å inwards, and its nearest Zn (at first 2.02 Å away) moves about 0.65 Å inwards.", "At a charge of 0 the defect can capture a hole from the valence-band top, which frees 4.61 eV. The atoms then move, by 6.4 amu^½ Å in mass-weighted distance, and give 2.08 eV to phonons, so the emission peaks at 2.53 eV. Of that relaxation, 0.56 eV is the correction for the cell's size, mostly for the ions' polarisation beyond it. The motion and its forces are only those within the cell. By the forces that set off that motion, the phonons' mean energy is 40 meV, and so the Huang–Rhys factor is 52. That makes the band 0.68 eV wide at half its height in the cold, and 0.84 eV at 300 K. The two states' parabolas cross 0.77 eV up, which is the classical barrier to capture without light. Any error in HSE06's gap passes into these energies. Stiff modes rule the phonons' mean energy, so the Huang–Rhys factor is a lower bound. The hole is taken from its band's edge, though by this method it first traps itself in this crystal, by 1.14 eV, which would lower the zero-phonon line by as much. In our tests in GaN, this method's emission peaks were 0.15 to 0.9 eV too low.", "F₂ is taken as no richer than at 1000 K and 1 bar, and all else is at 0 K. With the Fermi level less than 2.99 eV above the valence-band top its energy is below zero, so it would form until it had pushed the Fermi level back.", "HSE06 often makes so wide a gap too narrow, by a few tenths of an eV or, in the widest, by over 2 eV, so levels may lie further from one edge or both than is given, and one just inside the true gap may be missed. The edges' error also passes into the formation energies of charged states, and of those with a shallow or localised carrier."]}, "run_times": {"this_property": ["Our DFT code, r²SCAN single point (8 atoms, 98 k-points): 6 s on 4 vCPUs (AMD EPYC).", "Our DFT code, HSE06 single point (8 atoms, 4×4×4 k-mesh): 11 s on 16 vCPUs (AMD EPYC).", "Our DFT code, r²SCAN single point with band energies (8 atoms, 6×6×6 k-mesh, bands at 4 k-points): 7 s on 4 vCPUs (AMD EPYC).", "Our DFT code, r²SCAN DFPT Γ-point phonons, permittivity and Born charges with their ground state (8 atoms, 98 k-points, further k-points of its own for the field's response): 11 s on 16 vCPUs (AMD EPYC).", "pydefect, finite-size charge corrections, 8 runs: 2 s each on 4 vCPUs, summing to 16 s.", "Its runs, timed or not, include those on the perfect crystal, and any on an element, but not those behind its hull of competing phases."]}}